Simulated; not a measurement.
{"formula": "Sc2Co5GaSi2", "space_group": "P4/mbm", "property": "Bader charges", "method": {"name": "r²SCAN, with Bader's analysis of the density", "program": "our DFT code", "known_error": "In our tests on over 100 crystals, our DFT code's and VASP's mean charges of an element differed by 0.01 e in the median, and by about 0.3 e at most, in perchlorates, where our DFT code's match a calculation with all the electrons."}, "notes": ["Sites are numbered by element in the order of the structure's list, and are given only where an element's atoms differ by 0.05 e or more.", "A Bader charge is not an oxidation state: in a salt it's usually smaller, and in an alloy it also counts how the atoms share the space.", "Our own script averages the atoms' charges, and gives any maximum of the density on a bond between two like atoms of a non-metal or metalloid to those atoms.", "Electrons between the atoms, as in an electride, count as an atom's unless the density has a maximum there.", "The remaining notes are on the crystal's structure and ground state.", "r²SCAN puts the magnetic metals Cr, Fe and Co too low in energy beside many of their compounds, so one that has been made can seem unstable, most of all where that element is among its competing phases.", "r²SCAN can give a metal moments that are too large, or that the real one lacks, and can choose the wrong order."], "caution": "The crystal's structure or ground state is in some doubt; see the notes after the results.", "values": {"mean_charges_e": {"Sc": 1.58, "Co": -0.66, "Ga": 0.07, "Si": 0.03}, "charges_of_unlike_sites_e": {"Co1": -0.98, "Co2": -0.58}, "mean_basin_volumes_Å3": {"Sc": 10.2, "Co": 14.5, "Ga": 14.5, "Si": 12.1}}, "structure": {"cell": {"a": 9.106, "c": 3.172}, "sites": [["Sc", "4g", 0.1752, 0.6752, 0], ["Co", "2c", 0, 0.5, 0.5], ["Co", "8j", 0.065, 0.2096, 0.5], ["Ga", "2a", 0, 0, 0], ["Si", "4g", 0.3786, 0.8786, 0]], "relaxed_in": "r²SCAN", "starting_structure": "a calculated one from the Alexandria database"}, "ground_state": {"method": "r²SCAN", "program": "our DFT code", "energy_above_hull_meV_per_atom": 99, "magnetic_order": "antiferromagnetic", "kind_of_order_is_decided_in_this_method": false}, "notes_on_the_results": {"notes": ["The remaining notes are on the crystal's structure and ground state.", "The magnetic order is undecided, since the lowest states are too close to rank with confidence.", "Against the structure on which the magnetic orders were first compared, the lowest one's relaxation strains the crystal by up to 2.7%."]}, "run_times": {"this_property": ["Our DFT code, r²SCAN single point with Bader charges (20 atoms, 324 k-points, spin-polarised): 2.7 min on 16 vCPUs (Intel Xeon)."]}}